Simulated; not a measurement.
{"property": "local vibrational modes of a defect", "host": "germanium", "formula": "Ge", "defect": "Bi on a site of Ge paired with P on a site of Ge", "symbol": "Bi_Ge–P_Ge", "charge": "0", "space_group_of_the_host": "Fd-3m", "series": ["Local modes of P on a site of Ge paired with another defect, in germanium", "Local modes of Bi_Ge–P_Ge in germanium, by charge", "Local modes of Bi_Ge–P_Ge(0) across hosts"], "method": "Every value is calculated by DFT, and not measured, in the plane-wave PAW program VASP 6.6.1, and is in the meta-GGA r²SCAN unless it's under another method's name. The cell has 64 sites, on the measured lattice (at 298 K, doi:10.1107/S0021889875010965), with a shifted 2×2×2 k-mesh, a cutoff of 500 eV and the PAW files Bi_d_GW, Ge_d and P_GW. Each run began with a rough one in PBEsol. The form and spin that it starts from were the lowest at this charge in HSE06, in a search of many sites, shapes and spins in our DFT code, on an earlier build, in which this charge is stable for some Fermi levels. That leaves out states whose carrier spreads into the host's bands. Such a search misses a lower form in about 4% of cases. r²SCAN relaxed that start, and moved the light atom (P#1) by ±0.02 Å along three axes. The other force constants began as the perfect supercell's in r²SCAN, with guessed springs for new bonds. Those that a local mode needs were then calculated, by further moves along it, until at least 95% of it lay along calculated moves. That analysis is by our own code. To compare methods, r²SCAN, the screened hybrid HSE06 and the GGAs PBEsol and RPBE were each set to relax the defect in a cell of 64 sites with one k-point, and to move it there along the highest of those modes, up to three (only the highest of a degenerate set), allowing for a small change in their shape. All keep that one lattice. Each method's own would change its values. There is no dispersion term, spin–orbit coupling, temperature or zero-point expansion of the lattice.", "lab_check": "For modes of heavier atoms, r²SCAN passed a check against 45 measured lines in semiconductors, with none in an oxide. It found no mode for one. Its harmonic values of the rest were 2.0% off on average and 9% at worst, and its changes between defects in one host were 8% off, with the right sign in 269 of the 270 that were over 3%. HSE06 was about 2% off, and PBEsol and RPBE 3 to 4% too low. Over both H and heavier atoms, 45 isotope shifts were 4.6% off. Most of the measured lines were read in abstracts, reviews and tables, and no mode in a gap of the host's bands was among them.", "known_error": "No larger cell was tried in this host. In silicon, a cell of this size with this k-mesh mostly gave wavenumbers up to 3% lower than one of 216 sites, and another structure for H beside Pt or Ag. Harder PAW files at 950 eV changed 115 defects' modes by 0.5% on average and 7% at most. Moving every atom changed three defects' by at most 0.2%. A mode near a band's edge can count as local in one cell and not in another, and one can be missed if it's weakly localised, above all in a gap, or if it lies mostly on a displaced neighbour. Under 1,000 cm⁻¹ HSE06's values, which come from its forces, are now and then rough. ", "definitions": "A local mode here lies outside the perfect crystal's phonon bands (over 1% above their top, or in a gap and 2.5% clear of them), and has at least 30% of its kinetic energy on the light atoms and their neighbours. The defect's other atoms may have modes of their own, which are given apart, and only where they were calculated and lie over 2% above the bands. The point group is that of the atoms within about 3 Å of the defect, to 0.05 Å. Modes that it makes degenerate are given as one, at their mean, since the cell's shape and its k-points can split them, and can lower the point group too. Wavenumbers are harmonic unless they're called anharmonic, and are for each element's commonest isotope. Whether a mode shows in infrared absorption or Raman scattering isn't calculated. A light atom's force constants and own wavenumbers are with every other atom held, along its three principal axes, and aren't lines of a spectrum. Its quartiles are those of the wavenumbers among which its kinetic energy along that axis is shared once all atoms move. Inside the host's bands these are rough, since they rest mostly on the perfect crystal's force constants, and are no sharp lines. A small v is a vacancy.", "structure_in_r²SCAN": {"shape": "One Bi lies 0.42 Å from a 4-fold site of Ge, with 3 Ge at 2.70 Å and 1 P at 3.21 Å. One P lies between the sites, with 3 Ge at 2.35 Å. A 4-fold site of Ge is empty, 2.03 Å from the Bi and 1.18 Å from the P. Those two atoms are 3.21 Å apart.", "point_group": "C3v", "atoms_Å": {"P#1": "0.000 0.000 0.000", "Ge#2": "2.081 -0.778 0.777", "Ge#3": "-0.777 -0.777 -2.082", "Ge#4": "-0.778 2.081 0.777", "Bi#5": "1.853 1.854 -1.855"}, "largest_force_left_eV/Å": 0.009}, "electrons_in_r²SCAN": {"net_spin_μB": 0, "least_gap_within_one_spin_at_the_k_point_eV": 0.88, "energies_of_other_net_spins_above_it_unrelaxed_with_64_sites_and_one_k_point_eV": {"2 μB": 0.95}}, "top_of_the_host's_phonon_bands_in_r²SCAN": "297 cm⁻¹, from the force constants of a perfect cell of 216 sites.", "local_modes": [{"r²SCAN_wavenumber_cm⁻¹": 370, "degeneracy": 2, "split_in_this_cell_into_cm⁻¹": [370, 370], "lies": "25% above the host's phonon bands", "shares_of_its_kinetic_energy": {"P#1": 0.76, "Ge#2": 0.07, "Ge#4": 0.07, "Ge#3": 0.07}, "by_method_with_64_sites_and_one_k_point_cm⁻¹": {"r²SCAN": 366, "HSE06": 376, "PBEsol": 352, "RPBE": 358}, "methods'_range_as_%_of_their_mean": 6.6}], "light_atoms_in_r²SCAN": [{"atom": "P#1", "neighbours_Å": {"Ge#2": 2.354, "Ge#4": 2.354, "Ge#3": 2.354}, "principal_axes": [{"axis": "0.75 -0.66 0.09", "force_constant_eV/Å²": 12.6, "own_wavenumber_cm⁻¹": 333, "quartiles_cm⁻¹": [370, 370, 370]}, {"axis": "0.32 0.49 0.81", "force_constant_eV/Å²": 12.6, "own_wavenumber_cm⁻¹": 333, "quartiles_cm⁻¹": [370, 370, 370]}, {"axis": "0.58 0.58 -0.58", "force_constant_eV/Å²": 2.95, "own_wavenumber_cm⁻¹": 161, "quartiles_cm⁻¹": [150, 160, 170]}]}], "bonds_by_method_with_64_sites_and_one_k_point_Å": {"mean from P#1 to Ge#2, Ge#4 and Ge#3": {"r²SCAN": 2.36, "HSE06": 2.362, "PBEsol": 2.372, "RPBE": 2.374}}, "host_crystal": {"primitive_cell_Å": ["0.0000 2.8289 -2.8289", "-2.8285 -2.8288 0.0000", "0.0000 2.8289 2.8289"], "supercell_matrices": {"64 sites": [[2, 4, 2], [2, 0, 2], [2, 0, -2]]}}, "run_times": ["r²SCAN relaxation, force constants and local modes, in VASP, in the small cell, on a 2×2×2 k-mesh (64 atoms): 4,506 s on 32 vCPUs (AMD EPYC).", "r²SCAN relaxation and displacements, in VASP, in the small cell (64 atoms): 624 s on 16 vCPUs (AMD EPYC).", "HSE06 relaxation and displacements, in VASP, in the small cell (64 atoms): 3,196 s on 32 vCPUs (AMD EPYC).", "PBEsol relaxation and displacements, in VASP, in the small cell (64 atoms): 815 s on 16 vCPUs (Intel Xeon).", "RPBE relaxation and displacements, in VASP, in the small cell (64 atoms): 564 s on 16 vCPUs (AMD EPYC).", "r²SCAN single point at another spin, in VASP, in the small cell (64 atoms): 172 s on 32 vCPUs (AMD EPYC)."]}